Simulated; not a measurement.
{"formula": "Ce", "space_group": "Cmcm", "property": "relaxed structure and formation energy", "method": {"name": "r²SCAN", "program": "dft", "known_error": "On elements in our tests, it missed measured volumes by 1.5% on average. Its competing phases and elements may have used any of our builds. Put on one zero, their energies agreed within 0.13 meV per atom in nine of ten, but about one magnetic run in fifty ended in another state."}, "notes": ["The hull is built from a list of measured and predicted phases of these elements, in the same method. Most of those were relaxed by a learned potential and then loosely by DFT, which in a few left the potential's cell as it was.", "The states at the Fermi level are averaged over about 0.1 eV.", "The formation energy is relative to fcc Ce.", "r²SCAN leaves the 4f electron of trivalent Ce at the Fermi level, which can make an insulator a metal. A partly filled 4f shell has several states in r²SCAN, and a calculation can end in one that is up to 0.1 eV per atom above the lowest."], "caution": "Some of these results are doubtful; see the notes after them.", "structure": {"cell": {"a": 3.149, "b": 6.187, "c": 5.207}, "sites": [["Ce", "4c", 0, 0.0963, 0.25]], "relaxed_in": "r²SCAN", "before_relaxation": {"source": "a calculated one from the Materials Project", "space_group": "Cmcm", "cell": {"a": 3.15, "b": 6.173, "c": 5.221}, "sites": [["Ce", "4c", 0, 0.0969, 0.25]]}}, "values": {"formation_energy_eV_per_atom": 0.026, "energy_above_hull_meV_per_atom": 26, "cohesive_energy_eV_per_atom": 3.95, "band_gap_eV": 0.0, "states_at_fermi_level_per_eV_per_atom": 2.09, "unenhanced_sommerfeld_coefficient_mJ_per_K2_per_mol_of_atoms": 4.92, "density_g_per_cm3": 9.17, "volume_Å3_per_atom": 25.37, "magnetic_order": "ferromagnetic", "kind_of_order_is_decided_in_this_method": false, "net_moment_μB_per_formula_unit": 0.14, "dimensions_of_bonding": 3, "is_polar": false, "nearest_neighbours_Å": {"Ce–Ce": 2.86}, "neighbours": {"Ce": "12 Ce at 2.86 to 3.59 Å [distorted anticuboctahedron]"}}, "measured": ["Measured on Ce (Fm-3m): Sommerfeld coefficient 12.8 mJ/(K² mol of atoms).", "Measured on Ce (alpha, Fm-3m): Sommerfeld coefficient 12.8 mJ/(K²·mol of atoms) (low-temperature heat capacity).", "Measured on Ce (γ, cubic): band gap 0 eV (metallic, no gap).", "Measured on Ce (β, hexagonal, P63/mmc): band gap 0 eV (metallic, no gap).", "Measured on Ce (fcc, Fm-3m): cohesive energy 4.32 eV per atom.", "Measured on Ce (Fm-3m): cohesive energy 419 kJ/mol (enthalpy of sublimation).", "Measured on Ce (Fm-3m): cohesive energy 4.38 eV per atom (heat of atomization).", "Measured on Ce (fcc, Fm-3m): density 6.78 g/cm³ (293 K).", "Measured on Ce (γ, fcc, Fm-3m): density 6.77 g/cm³.", "Measured on Ce (fcc, Fm-3m): density 6.771 g/cm³ (293 K, X-ray).", "Measured on Ce (Fm-3m): volume 34.37 Å³/atom (diffraction)."], "notes_on_the_results": {"notes": ["DFT reaches this structure both by itself and after a learned potential has taken the relaxation's first steps. No distortion of lower symmetry was looked for, except any that an order of spins or orbitals brings, so the crystal may be unstable against one.", "Another structure of this formula, a measured one (COD 9010987) in space group Fm-3m, lies 25 meV per atom below the crystal. That structure has a formation energy of 0.001 eV per atom and 25.4 Å³ per atom, and is listed with 1 atom in its primitive cell. On its own mesh of k-points, that structure's gap is zero in r²SCAN.", "The magnetic order is undecided, since no order with opposed spins was tried. DFT often gives a metal weak moments that the real one lacks, so this one's may not be real."]}, "run_times": {"relaxation_and_ground_state": ["r²SCAN single point, 4 runs (2 atoms): from 6 s (180 k-points, spin-polarised) to 12 s (1,024 k-points, spin-polarised, light settings) on 4 vCPUs (AMD EPYC), summing to 32 s.", "r²SCAN relaxation, 5 runs (2 atoms): from 16 s (1,680 k-points, spin-polarised, 7 steps) to 28 s (4,860 k-points, spin-polarised, 6 steps) on 16 vCPUs (AMD EPYC), summing to 95 s.", "r²SCAN relaxation (2 atoms, 800 k-points, spin-polarised, 2 steps): 16 s on 4 vCPUs (AMD EPYC).", "r²SCAN single point with band energies (2 atoms, 4,860 k-points, bands at 756 k-points, spin-polarised): 17 s on 16 vCPUs (AMD EPYC).", "Together these used 33 vCPU-minutes."]}}